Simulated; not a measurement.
{"formula": "Sc2GeTe4", "space_group": "C2/m", "property": "point defect", "of": {"defect": "Ge on Te's site", "site": ["Te", "4i", 0.3653, 0, 0.0242]}, "method": {"name": "DD-RSH-CAM supercell at one k-point, with the atoms held where r²SCAN+rVV10 left them after a search in PBEsol, and corrected for its size", "program": "VASP 6.6.1, with our DFT code for the band gap and the permittivities, and pydefect 0.10.1 for the correction"}, "notes": ["Charges from +2 to −2 were calculated, in a supercell of 56 atoms whose images lie 11.0 Å apart. There, at one mean-value k-point, away from Γ, VASP relaxed 17 defect structures with PBEsol, and then, with r²SCAN+rVV10, the best at each charge that the defect held. A relaxation stops, often at its first step in the second functional, once it is predicted to gain under 4 meV more in the first or 8 meV in the second, and that gain is counted. One that runs out of steps may have up to 50 meV left. The size correction (after Kumagai and Oba) uses a static permittivity of 24 to 72 by axis. Of two sites it is on the one that is lowest at a charge of −2, by 0.61 eV in PBEsol. Its other charges were started only there, and on another site its levels may differ.", "Each charge's spin was chosen at a k-point that splits degenerate levels, and in PBEsol unless another came close there, so a higher one may be the true one. Only the nearest neighbours are listed, so longer bonds may be left out.", "The remaining notes are on the crystal's structure and ground state.", "With spin–orbit coupling a gap in r²SCAN+rVV10 is usually too narrow, so it needn't be nearer the real one than the gap without."], "caution": "Some of these results are doubtful; see the notes after them.", "values": {"host_band_gap_eV": 0.76, "stable_charges": [2, 0, -1, -2], "further_charges_may_be_stable": true, "transition_levels": [{"charges": "+2/0", "above_valence_band_eV": null, "below_conduction_band_eV": null}, {"charges": "0/-1", "above_valence_band_eV": null, "below_conduction_band_eV": null}, {"charges": "-1/-2", "above_valence_band_eV": null, "below_conduction_band_eV": null}]}, "structure": {"cell": {"a": 15.418, "b": 4.139, "c": 7.21, "beta": 116.27}, "sites": [["Sc", "4i", 0.2596, 0, 0.2782], ["Ge", "2a", 0, 0, 0], ["Te", "4i", 0.1211, 0, 0.4554], ["Te", "4i", 0.3653, 0, 0.0242]], "relaxed_in": "r²SCAN+rVV10", "starting_structure": "a calculated one from the Alexandria database"}, "ground_state": {"method": "r²SCAN+rVV10", "program": "our DFT code", "energy_above_hull_meV_per_atom": 52, "magnetic_order": "none"}, "notes_on_the_results": {"notes": ["VASP then ran DD-RSH-CAM on five of the defect's structures and on the perfect cell, with the atoms held. Those are the states that were stable in r²SCAN or might become so, and the hybrid hasn't tested any other charge. The valence-band top is the perfect cell's highest level, moved by r²SCAN's step from its k-point to the true top, and the gap of 0.8 eV is DD-RSH-CAM's by our DFT code. These values leave out spin–orbit coupling, which narrows the ground state's gap by 0.12 eV. DD-RSH-CAM's share of exact exchange falls from 100% at short range to 7% at long range, which is the inverse of the crystal's electronic permittivity, and is half way between at 0.4 Å.", "A carrier is widely spread in the hybrid. In so small a cell its exchange with itself and the size correction then make its level too deep, so that isn't settled. In our tests such acceptors came out 0.15 to 0.35 eV deeper than measured.", "As the Fermi level rises through the gap, the defect's charge goes from +2 to 0, then −1, then −2. (+2/0) isn't settled, and came out 0.11 eV above the valence-band top and 0.65 eV below the conduction-band bottom. It takes more than one electron at once, but there the charge +1 lies 0.08 eV higher, so near that a negative U isn't shown. (0/−1) isn't settled, and came out 0.16 eV above the valence-band top and 0.60 eV below the conduction-band bottom. (−1/−2) isn't settled, and came out 0.28 eV above the valence-band top and 0.48 eV below the conduction-band bottom.", "Counting from the valence-band top, the study from r²SCAN+rVV10's energies, in HSE06's gap of 0.8 eV, has (+2/0) at 0.07 eV; (0/−1) at 0.11 eV; (−1/−2) at 0.12 eV. That puts (+2/0) 0.73 eV, (0/−1) 0.69 eV and (−1/−2) 0.68 eV below HSE06's conduction-band bottom.", "At a charge of −2, it has 2 Ge at 2.56 Å and 3 Sc at 2.75 to 2.85 Å, where Te had 3 Sc at 2.94 to 3.00 Å and 2 Ge at 2.99 Å. At a charge of −1, with one unpaired electron and 42% of the atoms' spin on three Ge and two Te, it has 2 Ge at 2.59 Å and 3 Sc at 2.77 to 2.87 Å, where Te had 3 Sc at 2.94 to 3.00 Å and 2 Ge at 2.99 Å. At a charge of 0, with two unpaired electrons, it has 2 Ge at 2.65 Å and 3 Sc at 2.94 Å, where Te had 3 Sc at 2.94 to 3.00 Å and 2 Ge at 2.99 Å. At a charge of +2, it has 3 Sc at 2.63 to 3.00 Å and 2 Te at 2.84 to 2.87 Å, where Te had 3 Sc at 2.94 to 3.00 Å and 2 Ge at 2.99 Å (of which 2 Ge are now 3.92 to 4.00 Å away), and lies 1.1 Å off the site.", "At a charge of 0 and −1 a carrier has a wide orbital, which in so small a cell gains up to 0.11 eV too much by exchange with itself, so it may be bound that much less.", "That near the valence-band top, and at so high a charge, (+2/0) may not lie in the gap at all, given the error of the correction for the cell's size.", "In r²SCAN another spin lay about as low at a charge of 0. The hybrid wasn't run with that spin, so such a charge may be more stable than it seems here.", "The remaining notes are on the crystal's structure and ground state.", "In r²SCAN+rVV10, a gap as narrow as this crystal's is often half the real one, or less."], "on_the_method": {"known_error": "This sort of defect wasn't checked systematically, but donors' levels deeper than 0.1 eV were 0.4 eV from measured ones on average, and anion vacancies' 0.2 eV."}}, "run_times": {"this_property": ["Our DFT code, r²SCAN DFPT permittivity and Born charges with their ground state (7 atoms, 135 k-points, 525-point k-mesh for the density and further k-points of its own for the field's response): 71 s on 16 vCPUs (AMD EPYC).", "Our DFT code, RPA@r²SCAN dielectric matrix at one q-point with its ground state (7 atoms, 4 k-points, 861 empty bands, 150 eV screening cutoff): 20 s on 16 vCPUs (AMD EPYC).", "Our DFT code, DD-RSH-CAM single point (7 atoms, 80 k-points): 97 s on 16 vCPUs (AMD EPYC).", "Our DFT code, DD-RSH-CAM's screened stand-in single point with band energies (7 atoms, 80 k-points, bands at 5 k-points): 2.9 min on 16 vCPUs (AMD EPYC).", "Our DFT code, r²SCAN single point, 2 runs (7 atoms): 8 s (48 k-points) and 14 s (200 k-points) on 4 vCPUs.", "Our DFT code, r²SCAN single point with band energies, 3 runs (7 atoms, 135 k-points): from 15 s (bands at 205 k-points) to 39 s (bands at 52 k-points) on 4 vCPUs, summing to 74 s.", "Our DFT code, HSE06 single point with band energies (7 atoms, 80 k-points, bands at 5 k-points): 1.9 min on 16 vCPUs (AMD EPYC).", "Our DFT code, r²SCAN single point with band energies (7 atoms, 108 k-points, bands at 4 k-points): 11 s on 4 vCPUs (AMD EPYC).", "Our DFT code, r²SCAN DFPT Γ-point phonons, permittivity and Born charges with their ground state (7 atoms, 135 k-points, 525-point k-mesh for the density and further k-points of its own for the field's response): 1.7 min on 16 vCPUs (Intel Xeon).", "pydefect, finite-size charge corrections, 20 runs: 2 to 4 s each on 4 vCPUs, summing to 48 s.", "Its runs, timed or not, include those on the perfect crystal, and the semilocal search for the defect's structures."]}}